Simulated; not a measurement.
{"formula": "TlTiO(PO4)", "space_group": "Pnna", "property": "effective masses", "method": {"name": "r²SCAN without spin–orbit coupling or phonons, as the bare bands' conductivity masses, averaged over each edge's carriers at 300 K", "program": "The DFT code and BoltzTraP2 26.3.1", "known_error": "In our tests against HSE06 with spin–orbit coupling, r²SCAN's mean masses were 8% off for the electrons of 12 semiconductors and 13% off for the holes of nine, which were mostly too light."}, "notes": ["A carrier's mass is the harmonic mean over directions.", "The distance to the next band is the least at one k-point, among the states within 0.1 eV of the edge.", "Spin–orbit coupling on its heavy atoms can change the masses markedly.", "The remaining notes are on the crystal's structure and ground state.", "The gap in r²SCAN is typically 20 to 30% too narrow, by our tests."], "structure": {"cell": {"a": 12.954, "b": 10.52, "c": 6.503}, "sites": [["Tl", "8e", 0.1449, 0.1437, 0.4535], ["Ti", "4a", 0, 0, 0], ["Ti", "4d", 0.8806, 0.25, 0.25], ["P", "4c", 0.25, 0, 0.9172], ["P", "4d", 0.4311, 0.25, 0.25], ["O", "8e", 0.0034, 0.1357, 0.7914], ["O", "8e", 0.0275, 0.6231, 0.7041], ["O", "8e", 0.1352, 0.7213, 0.0599], ["O", "8e", 0.1531, 0.0183, 0.0525], ["O", "8e", 0.2371, 0.6187, 0.7185]], "relaxed_in": "r²SCAN", "starting_structure": "a calculated one from the Materials Project"}, "values": {"electron_mass_mₑ": 2.8, "electron_masses_by_direction_mₑ": {"along b": 1.4, "along c": 3.5, "along a": 11}, "electron_density_of_states_mass_mₑ": 3.4, "effective_density_of_conduction_states_at_300_K_per_cm3": 1.6e+20, "conduction_bottom_at": "Γ", "distance_to_the_next_conduction_band_eV": 0.0, "hole_mass_mₑ": 1.4, "hole_masses_by_direction_mₑ": {"along a": 0.98, "along c": 1.2, "along b": 3.3}, "hole_density_of_states_mass_mₑ": 1.6, "effective_density_of_valence_states_at_300_K_per_cm3": 4.9e+19, "valence_top_at": "Γ", "distance_to_the_next_valence_band_eV": 0.04}, "ground_state": {"method": "r²SCAN", "program": "dft", "energy_above_hull_meV_per_atom": 0, "magnetic_order": "none"}, "run_times": {"this_property": ["r²SCAN single point with band energies, 6 runs (64 atoms, 12 k-points): from 18 s (bands at 18 k-points) to 6.2 min (bands at 320 k-points) on 16 vCPUs (Intel Xeon), summing to 17 min.", "BoltzTraP2, band interpolation and Boltzmann transport (64 atoms, 16 bands, 476 irreducible k-points): 6 s on 4 vCPUs (AMD EPYC).", "Together these used 4.5 vCPU-hours."]}}